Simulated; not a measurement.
{"formula": "Na6Be8O11", "space_group": "P-1", "property": "band gap", "method": {"name": "HSE06, without phonons or spin–orbit coupling, but for the values that name the coupling", "program": "dft", "known_error": "In our tests on four oxides of alkali or alkaline-earth metals to which it gave over 4 eV, HSE06 was 1.0 to 1.7 eV narrower than the measured band gap."}, "notes": ["HSE06's band edges were sought on its k-mesh, at points where the ground state's bands lie at or near their edges, and where its own levels pointed to a narrower gap. So a place that symmetry doesn't fix is usually taken from those bands, and is only rough.", "Coordinates of k are in the reciprocal axes of the conventional cell.", "In hindsight, the tests on four oxides probably overstate HSE06's error by about a fifth, since for Li₂O and CaO they set its indirect gap against a measured one that is probably direct. With its direct gaps for those two, HSE06 is about 0.8 to 1.35 eV too narrow."], "values": {"band_gap_eV": 5.35, "gap_type": "indirect", "valence_top_at": "near k = (0.36, 0.26, −0.04)", "conduction_bottom_at": "Γ", "least_direct_gap_eV": 5.39, "least_direct_gap_at": "Γ", "band_gap_with_spin_orbit_eV": 5.35}, "structure": {"cell": {"a": 5.204, "b": 6.379, "c": 8.228, "alpha": 103.01, "beta": 94.43, "gamma": 103.22}, "sites": [["Na", "2i", 0.0337, 0.2584, 0.5812], ["Na", "2i", 0.1949, 0.7701, 0.7822], ["Na", "2i", 0.2208, 0.3866, 1.0003], ["Be", "2i", 0.1658, 0.9751, 0.1524], ["Be", "2i", 0.4447, 0.429, 0.3638], ["Be", "2i", 0.4642, 0.735, 0.2549], ["Be", "2i", 0.4763, 0.1364, 0.4493], ["O", "1a", 0, 0, 0], ["O", "2i", 0.2136, 0.7462, 0.149], ["O", "2i", 0.2589, 0.1723, 0.3115], ["O", "2i", 0.3311, 0.6124, 0.4914], ["O", "2i", 0.3633, 0.0501, 0.613], ["O", "2i", 0.4273, 0.4762, 0.7814]], "relaxed_in": "r²SCAN", "starting_structure": "a measured one from the Crystallography Open Database"}, "ground_state": {"method": "r²SCAN", "program": "dft", "energy_above_hull_meV_per_atom": 4, "band_gap_eV": 4.3, "magnetic_order": "none"}, "notes_on_the_results": {"notes": ["Spin–orbit coupling doesn't change the gap in r²SCAN on this structure, and so is taken not to change HSE06's."]}, "run_times": {"this_property": ["HSE06 single point with band energies (25 atoms, 24 k-points, bands at 5 k-points): 31 s on 16 vCPUs (AMD EPYC).", "r²SCAN+SOC single point with band energies (25 atoms, 48 k-points, with a search for the band edges over many further k-points): 17 s on 16 vCPUs (AMD EPYC).", "Together these used 13 vCPU-minutes.", "Of these, the runs added for a study of the band edges with spin–orbit coupling (methods run: r²SCAN+SOC) used 4.5 vCPU-minutes.", "A calculation may also rest on runs that weren't added for it."]}}